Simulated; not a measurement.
{"formula": "BeAl2O4", "space_group": "Pnma", "property": "the elastic constants, and the bulk, shear and Young's moduli, in a hybrid", "method": {"name": "small strains in a hybrid, starting from the crystal as relaxed in r²SCANh", "program": "dft", "run_in": "r²SCANh", "as_run": ["The DFT code strained the relaxed crystal in r²SCANh. Its stresses are corrected for a coarse k-mesh by runs of r²SCAN."], "in_general": "The crystal is strained slightly along each independent direction, in the hybrid that relaxed it and its own magnetic order. Each cell's atoms are relaxed on a coarse k-mesh, and r²SCAN's change of stress on a fine one corrects for that, except in a magnetic or correlated insulator, or where a strain nearly closes r²SCAN's gap. The moduli are Hill's means at 0 K. The DFT code relaxes the crystal and each strained cell's atoms, and gives the stresses. Our own scripts combine them and fit the constants."}, "notes": ["The DFT code strained the relaxed crystal in r²SCANh. Its stresses are corrected for a coarse k-mesh by runs of r²SCAN."], "structure": {"cell": {"a": 9.376, "b": 5.458, "c": 4.41}, "sites": [["Be", "4c", 0.0925, 0.25, 0.4327], ["Al", "4a", 0, 0, 0], ["Al", "4c", 0.2725, 0.25, 0.9948], ["O", "4c", 0.0902, 0.25, 0.7867], ["O", "4c", 0.4332, 0.25, 0.2411], ["O", "8d", 0.1633, 0.0156, 0.2566]], "relaxed_in": "r²SCANh", "starting_structure": "a measured one from the Crystallography Open Database"}, "values": {"bulk_modulus_in_GPa": 242, "shear_modulus_in_GPa": 168, "Young's_modulus_in_GPa": 409}, "notes_on_the_results": {"notes": ["Elastic constants in GPa (atoms relaxed under strains of about 1%, x along a and y in the plane of a and b): C₁₁ = 457, C₁₂ = 129, C₁₃ = 113, C₂₂ = 484, C₂₃ = 107, C₃₃ = 545, C₄₄ = 153, C₅₅ = 159, C₆₆ = 152.", "A polycrystal, by Hill's mean: bulk modulus 242 GPa, shear modulus 168 GPa, Young's modulus 409 GPa, Poisson's ratio 0.22.", "Held at the hybrid's lattice and not its own, and with its atoms relaxed, r²SCAN gives a bulk modulus of 244 GPa and a shear modulus of 167 GPa."]}, "run_times": {"this_calculation": ["r²SCAN relaxation in a fixed cell for the elastic constants, 7 runs (28 atoms, 80 k-points): from 11 s (4 steps) to 38 s (5 steps) on 16 vCPUs, summing to 2.8 min.", "r²SCANh relaxation in a fixed cell for the elastic constants, 6 runs (28 atoms, 18 k-points, 3 steps): 58 s to 2.7 min each on 16 vCPUs (AMD EPYC), summing to 10 min.", "r²SCAN single point for the elastic constants, 12 runs (28 atoms): from 3 s (18 k-points) to 9 s (80 k-points) on 4 vCPUs (AMD EPYC), summing to 74 s.", "Together these used 3.6 vCPU-hours."]}}